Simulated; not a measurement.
{"formula": "Ca4RuO6", "space_group": "R-3c", "property": "vacancy", "of": {"defect": "O vacancy", "charge": 0}, "method": {"name": "r²SCAN supercell, relaxed in a fixed cell", "program": "dft", "known_error": "In 25 pure metals the vacancy's energy was 0.3 eV from the measured one on average and up to 1.1 eV off, and O's in twelve oxides 0.8 eV and up to 1.9; no alloy or metallic compound was checked, and of magnetic compounds only two oxides, whose O vacancies were 0.3 and 0.9 eV too high."}, "notes": ["It is in an antiferromagnetic supercell of 88 atoms that repeats every 11.0 Å.", "In the compound the chemical potential of O is at most its element's, and wherever it is lower, the vacancy costs less by as much.", "Only the neutral defect was calculated, though in a crystal with a gap a charged one may cost less.", "The remaining notes are on the crystal's structure and ground state.", "r²SCAN can choose the wrong magnetic order, or give one to a crystal that really has none."], "caution": "The crystal's structure or ground state is in some doubt; see the notes after the results.", "values": {"formation_energy_with_its_atom_put_in_its_element_eV": 4.86, "the_same_with_no_atom_moved_eV": 5.5, "element_as": "O₂ molecules", "change_of_net_moment_muB": 0.0}, "structure": {"cell": {"a": 9.36, "c": 11.047}, "sites": [["Ca", "6a", 0, 0, 0.25], ["Ca", "18e", 0.359, 0, 0.25], ["Ru", "6b", 0, 0, 0], ["O", "36f", 0.0331, 0.1914, 0.397]], "relaxed_in": "r²SCAN", "starting_structure": "a calculated one from the Alexandria database"}, "ground_state": {"method": "r²SCAN", "program": "dft", "energy_above_hull_meV_per_atom": 15, "magnetic_order": "antiferromagnetic"}, "notes_on_the_results": {"notes": ["Relaxing moves the nearest atoms: 1 Ru by 0.07 Å inwards; 2 Ca by 0.07 to 0.22 Å outwards.", "The crystal's gap in r²SCAN is 0.52 eV, and the vacancy leaves 1.0 electrons in it, about 0.3 eV above the valence band.", "A learned potential (PET-OMat) gave DFT its first guess, and found no other low minimum by pushing the atoms around this vacancy.", "The remaining notes are on the crystal's structure and ground state.", "Without a U, the gap in r²SCAN of a compound with moments on an open d shell can be several times too narrow.", "The ground state leaves out spin–orbit coupling, which is strong on Ru, and can change or remove the moments, and with them the order and any gap."]}, "run_times": {"this_property": ["The learned potential PET-OMat, relaxations of a supercell with a vacancy (87 atoms, 1 defect position): 41 s on 16 vCPUs (Intel Xeon).", "r²SCAN relaxation in a fixed cell, 2 runs (2×2×2 k-mesh, spin-polarised): 1.9 min (88 atoms, 5 steps) and 4.9 min (87 atoms, 14 steps) on 16 vCPUs (AMD EPYC).", "r²SCAN single point, 4 runs (spin-polarised): from 11 s (22 atoms, 128 k-points) to 4.7 min (87 atoms, 32 k-points) on 16 vCPUs (AMD EPYC), summing to 7.3 min.", "r²SCAN single point (22 atoms, 32 k-points, spin-polarised): 13 s on 4 vCPUs (Intel Xeon 6975P-C).", "Together these used 4.0 vCPU-hours.", "Its runs, timed or not, include those on the perfect crystal, but not any shared ones behind its element's energy."]}}